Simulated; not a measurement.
{"molecule": "WOF4(OMe2)", "what": "The cross section and rate for the ionisation of (dimethyl ether)tetrafluorooxotungsten by electrons, with its polarisability, in the gas", "formula": "C2H6F4O2W", "ligands": {"OMe2": "dimethyl ether"}, "about": "Each species is calculated as one molecule in vacuum, in its lowest form found. Molecules are chosen to fill series, and some have never been made.", "series": ["The ions of WOF4L (L neutral), in the gas"], "method": {"structure": "The lowest form found of the neutral, a singlet, from starts that the learned potential OrbMol-v2 proposed. It was relaxed in ωB97X-D3(BJ), in PySCF.", "cross_section": "The binary-encounter-Bethe (BEB) model of Kim and Rudd (Phys. Rev. A 50, 3954), a formula with no fitted constant, on the binding and kinetic energies of Hartree–Fock orbitals from PySCF 2.15.1. Those are in def2-TZVP. The level with the largest share (98%) of the orbital that ωB97X-D3(BJ)'s ion lacks is moved to ωB97M-V's vertical ionisation energy, as is any that lies above that, and the others keep Hartree–Fock's energies, which are often too deep. The rates depend strongly on those levels, so they're rougher than the peak. It's the total over all the ions that a collision gives, but leaves out excitation followed by autoionisation. Orbitals of like energies are listed together. Atoms beyond Ne have that basis uncontracted, and SBKJC core potentials, after Huo and Kim (Chem. Phys. Lett. 319, 576). Ionisation from those cores is left out.", "on_G₀W₀'s_levels": "The same sum, on ωB97X-D3(BJ)'s orbitals in that basis, with their binding energies from PySCF's G₀W₀ (density-fitted, by analytic continuation), and with no level moved. Each estimates a band of the photoelectron spectrum, without spin–orbit coupling, though beyond about 20 eV a real band often breaks up into satellites. Levels that DFT puts deeper than 40 eV only keep DFT's energies, and are marked so. A level's make-up is Löwdin's, in the free atoms' orbitals.", "dipole_and_polarisability": "ωB97M-V without its VV10 term, in PySCF, with all electrons in x2c-TZVPPall and diffuse functions. The polarisability is the electronic part alone, from the dipole in small static fields."}, "checks_against_measurements": ["On 1 measured peak cross section of a transition metal's compound, BEB on Hartree–Fock's levels is off by 0.30 Å² (2.0%), but that is too few to judge. BEB on G₀W₀'s levels is off by 9.7%.", "The rates, and the cross sections away from the peak, aren't checked.", "On 23 measured first photoelectron bands of transition metals' compounds (mostly closed shells), G₀W₀ is off by a mean of 0.25 eV (2.6%) and at most 0.7 eV, which passes the limit of 5% that was set beforehand. Their deeper levels aren't checked.", "On 16 measured polarisabilities (of hydrides, halides, three metallocenes and OsO4), ωB97M-V is off by a mean of 0.31 Å³ (3.6%), which passes the limit of 6% that was set beforehand, as do its trends. It had no case like this one, so this counts as unchecked."], "vertical_ionisation_energy_eV": {"ωB97M-V": 11.5, "PBE0-D3(BJ)": 11.29, "r²SCAN-D4": 10.97, "B2GP-PLYP-D3(BJ)": 11.51}, "Hartree–Fock_orbitals_[binding_eV,kinetic_eV,electrons]": [[13.5, 52.5, 2, "moved to the ionisation energy"], [14.9, 51.4, 2], [15.0, 64.5, 4], [15.6, 35.7, 2], [16.2, 30.1, 2], [16.8, 61.3, 2], [16.9, 89.9, 2], [17.7, 85.3, 6], [17.9, 72.5, 2], [18.2, 82.1, 4], [18.7, 55.3, 4], [19.8, 61.0, 6], [20.3, 63.2, 4], [20.8, 77.3, 2], [25.2, 42.1, 2], [27.7, 40.9, 2], [35.3, 82.4, 2], [39.3, 68.7, 2], [42.4, 108.3, 4], [43.3, 103.7, 4], [59.8, 50.4, 6], [100.2, 37.0, 2], [307.9, 436.0, 4], [561.5, 794.5, 4], [715.7, 1013.4, 8]], "BEB_cross_section_Å²": {"12 eV": 0.0335, "15 eV": 0.25, "20 eV": 1.87, "30 eV": 6.53, "50 eV": 11.6, "70 eV": 13.6, "100 eV": 14.5, "200 eV": 13.0, "500 eV": 8.44, "1000 eV": 5.33}, "its_peak": {"eV": 106, "Å²": 14.5}, "BEB_rate_coefficient_for_Maxwellian_electrons_m³_per_s": {"kT = 2 eV": {"value": 5.5e-17, "with_the_methods'_highest_and_lowest_ionisation_energies": [5.4e-17, 6.8e-17]}, "kT = 3 eV": {"value": 7.4e-16, "with_the_methods'_highest_and_lowest_ionisation_energies": [7.4e-16, 8.2e-16]}, "kT = 5 eV": {"value": 7.8e-15, "with_the_methods'_highest_and_lowest_ionisation_energies": [7.8e-15, 8.2e-15]}, "kT = 10 eV": {"value": 6.2e-14, "with_the_methods'_highest_and_lowest_ionisation_energies": [6.2e-14, 6.3e-14]}}, "on_G₀W₀'s_levels": {"G₀W₀_levels_[binding_eV,kinetic_eV,electrons,make-up]": [[11.9, 57.5, 2, "64% O 2p, 21% H 1s"], [13.3, 71.1, 4, "56% O 2p, 30% F 2p"], [13.4, 62.0, 2, "60% O 2p"], [14.3, 91.9, 2, "99% F 2p"], [14.6, 47.2, 2, "43% C 2p, 27% H 1s"], [14.6, 71.2, 2, "40% O 2p, 39% F 2p"], [14.9, 64.6, 2, "60% F 2p, 23% C 2p"], [15.0, 88.1, 2, "98% F 2p"], [15.2, 75.7, 2, "77% F 2p"], [15.4, 53.1, 2, "43% F 2p, 35% C 2p"], [15.5, 76.4, 6, "79% F 2p"], [16.6, 61.4, 4, "44% F 2p, 20% W 5d"], [17.2, 67.2, 2, "72% F 2p, 21% W 5d"], [17.5, 76.0, 2, "78% F 2p"], [17.7, 47.6, 2, "31% C 2p, 28% O 2p"], [17.8, 42.5, 2, "32% C 2p, 28% O 2p"], [17.9, 78.0, 2, "75% F 2p"], [18.3, 43.6, 2, "34% O 2p, 27% C 2p"], [22.6, 43.3, 2, "34% C 2s, 34% H 1s"], [24.8, 42.6, 2, "46% C 2s, 27% H 1s"], [29.3, 83.7, 2, "79% O 2s"], [33.5, 69.0, 2, "62% O 2s"], [36.3, 108.5, 6, "93% F 2s"], [36.9, 102.9, 2, "84% F 2s"], [53.3, 50.1, 6, "95% W 5p", "DFT's"], [89.0, 37.4, 2, "97% W 5s", "DFT's"], [281.7, 435.6, 4, "99% C 1s", "DFT's"], [524.7, 793.8, 4, "100% O 1s", "DFT's"], [673.9, 1012.9, 8, "100% F 1s", "DFT's"]], "BEB_cross_section_Å²": {"12 eV": 0.0035, "15 eV": 0.448, "20 eV": 3.34, "30 eV": 8.86, "50 eV": 14.5, "70 eV": 16.7, "100 eV": 17.4, "200 eV": 15.4, "500 eV": 9.83, "1000 eV": 6.18}, "its_peak": {"eV": 100, "Å²": 17.4}, "BEB_rate_coefficient_for_Maxwellian_electrons_m³_per_s": {"kT = 2 eV": 8.6e-17, "kT = 3 eV": 1.2e-15, "kT = 5 eV": 1.2e-14, "kT = 10 eV": 8.4e-14}, "agreement": "Its first level, at 11.94 eV, is 4% above ωB97M-V's vertical ionisation energy. Its peak is 20% above that on Hartree–Fock's levels, and its rate at kT = 3 eV is 61% above theirs."}, "in_ωB97M-V": {"dipole_moment_D": 4.85, "mean_polarisability_Å³": 11.2}, "atoms_in_ωB97X-D3(BJ)_Å": "W 0.000 0.000 0.000; O 1.270 0.774 -0.763; F -1.218 -0.127 -1.404; F -0.975 1.469 0.614; F 0.465 -1.782 -0.280; F 0.691 -0.168 1.727; C -3.075 -0.486 1.104; O -1.783 -1.097 1.051; C -1.538 -1.999 2.134; H -3.153 0.164 1.990; H -3.847 -1.271 1.138; H -3.194 0.111 0.193; H -0.567 -2.475 1.953; H -1.513 -1.451 3.089; H -2.329 -2.765 2.154", "run_times": ["ωB97X-D3(BJ) relaxations of a neutral species, with its vibrations, and its single points in four functionals and with spin–orbit coupling, and its ions at that structure, its Hartree–Fock orbitals and its dipole in small fields, in PySCF (15 atoms): 1,172 s on 8 vCPUs (AMD EPYC).", "ωB97X-D3(BJ) single points of a neutral and its cation, with the neutral's Hartree–Fock orbitals and G0W0 levels, in PySCF (15 atoms): 189 s on 8 vCPUs (AMD EPYC)."]}